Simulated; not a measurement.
{"material": "Nb₆C₅ on GaN(0001)", "family": "contacts to nitride semiconductors", "design": {"semiconductor": "GaN", "face": "(0001)", "contact": "Nb6C5"}, "name": "Nb₆C₅ on GaN(0001)", "semiconductor": "GaN", "semiconductor_face": "(0001)", "contact": "Nb6C5", "contact_structure": "relaxed from COD 1536531", "contact_space_group": "C2/m", "spin": "none, so any magnetic order is left out", "terminating_element": null, "segregated_element": null, "method": "Periodic cells of alternating semiconductor and contact, each with two interfaces and its own orientation of the contact, which takes the strain. The learned potential PET-MAD chose each cell's endings and arrangement. Our DFT code then relaxed all but the semiconductor's middle in r²SCAN (PAW, 480 eV). A barrier joins r²SCAN's Fermi level to the bulk's HSE06 band edges through the electrostatic potential in that middle, with spin–orbit coupling in the valence edge. It is the named face's, and the interface energy is the mean of that face's and the opposite one's. The interface energy is against the bulk semiconductor and the strained contact, whose strain energy is the learned potential's, at the chemical potentials given, which are in the middle of any range that is left free, and against the pure element for any added atoms. That with no reservoir has each cell at the potentials that favour it least, of those that the two crystals allow. A relaxation has settled once its forces are under 0.12 eV/Å and the next step promises under 0.03 eV, or once they are under 0.35 eV/Å and two steps have gained under 0.03 eV.", "check_against_measurements": {"summary": "This method failed its comparison with measurements on such contacts. Against published electron barriers of 13 contacts on GaN and AlN, it was 1.16 eV off (root mean square), though studies of n-type and p-type layers differ by more than that among themselves. Within one study, the difference between two contacts was 1.00 eV off, which is worse than the 0.42 eV of predicting none. AlGaN₂, BN, most compounds and interface energies are unchecked. That comparison came before the search was made to favour stoichiometric faces, and a rerun of most of its cases was still worse than predicting none. The calculated gaps of GaN and AlN are 3.15 and 5.61 eV, against a measured 3.43 (Liu et al., MRS Proceedings) and 6.02 (Physical Review B 82, 075208, 2010). So these values are this method's, and aren't known to be a real contact's.", "properties": {}}, "notes": ["on this polar face the barrier is rough, as the potential's slope in the semiconductor's middle is followed in a straight line to the face", "every interface is clean and at 0 K; the search lets the outer 3 to 4 Å of each crystal mix, which for a reactive metal can take up most or all of the contact, as that may be only 11 Å thick", "the search is short and can miss the lowest arrangement, and the barriers have no image lowering or band bending", "the k-mesh is shifted to leave out the zone's centre, so states at a band's very edge aren't sampled; a negative barrier means that the Fermi level lies in the band, and its size is rough", "VASP supplied the band edges' small steps from the k-mesh to the true extrema, and the spin–orbit shift", "in choosing the cells, any more or less N than a stoichiometric face has was priced at whichever end of the semiconductor's range of chemical potentials favours it least", "the search could add or remove outer atoms, so the element that meets the contact needn't be the one that usually ends this face"], "caution": "Some of these results are doubtful; see the notes after them.", "electron_barrier_eV": 1.24, "hole_barrier_eV": 1.91, "hse06_band_gap_eV": 3.15, "interface_energy_J_per_m2": 0.12, "interface_energy_with_no_reservoir_J_per_m2": 1.28, "values_are": "means over the cells", "cells_without_a_result": 0, "barrier_standard_error_eV": 0.24, "barrier_standard_error_is": "from these cells' scatter", "chemical_potentials_against_the_elements_eV": {"Ga": -0.65, "N": -0.65, "Nb": -0.69, "C": -0.83}, "cells": [{"contact_face": "(001)", "contact_strains_percent": [0.8, 0.6], "area_angstrom2": 26.4, "formula": "C13Ga24N27Nb18", "electron_barrier_eV": 1.48, "hole_barrier_eV": 1.67, "interface_energy_J_per_m2": 0.02, "rough_electron_barrier_at_the_opposite_face_eV": 0.85, "k_mesh": [6, 6, 1], "largest_force_eV_per_angstrom": 0.105, "relaxation_settled": true, "thickest_mixed_layer_angstrom": 0.0, "contact_atoms": 31, "contact_atoms_over_3.6_angstrom_from_the_semiconductors": 22, "structure_from_the_learned_potential": {"lattice_angstrom": [[0.0, 5.523, 0.0], [-4.783, -2.761, 0.0], [1.572, -0.927, 36.691]], "species": ["Nb", "Nb", "Nb", "C", "C", "C", "Nb", "Nb", "Nb", "N", "N", "N", "Ga", "Ga", "Ga", "N", "N", "N", "Ga", "Ga", "Ga", "N", "N", "N", "Ga", "Ga", "Ga", "N", "N", "N", "Ga", "Ga", "Ga", "N", "N", "N", "Ga", "Ga", "Ga", "N", "N", "N", "Ga", "Ga", "Ga", "N", "N", "N", "Ga", "Ga", "Ga", "N", "N", "N", "Ga", "Ga", "Ga", "N", "N", "N", "Nb", "Nb", "Nb", "C", "C", "C", "Nb", "Nb", "Nb", "C", "C", "Nb", "Nb", "Nb", "C", "C", "C", "Nb", "Nb", "Nb", "C", "C"], "cartesian_positions_angstrom": [[-3.176, 3.578, -15.269], [-0.066, 3.722, -15.26], [-1.503, 0.96, -15.259], [-3.177, 1.836, -13.957], [0.004, 1.826, -13.95], [-1.575, 4.588, -13.951], [-3.178, -0.01, -12.845], [-1.587, 2.752, -12.772], [-4.768, 2.751, -12.771], [-3.183, -0.0, -10.713], [-4.777, 2.761, -10.683], [-1.589, 2.762, -10.683], [-3.183, 1.83, -10.041], [-4.768, -0.916, -10.041], [-1.598, -0.916, -10.04], [-4.778, -0.918, -8.107], [-3.185, 1.84, -8.107], [-1.593, -0.918, -8.107], [-1.591, 2.763, -7.455], [-4.779, 2.763, -7.455], [-3.186, 0.001, -7.449], [-3.186, 0.001, -5.51], [0.001, 0.001, -5.514], [-1.593, 2.761, -5.514], [0.002, 1.842, -4.862], [-1.592, -0.92, -4.862], [-3.187, 1.842, -4.862], [0.0, 1.841, -2.917], [-1.594, -0.92, -2.917], [-3.188, 1.841, -2.917], [-3.188, 0.0, -2.277], [0.0, 0.0, -2.277], [-1.594, 2.761, -2.277], [-3.188, 0.0, -0.32], [0.0, 0.0, -0.32], [-1.594, 2.761, -0.32], [0.0, 1.841, 0.32], [-1.594, -0.92, 0.32], [-3.188, 1.841, 0.32], [0.0, 1.841, 2.277], [-1.594, -0.92, 2.277], [-3.188, 1.841, 2.277], [-3.188, 0.0, 2.917], [0.0, 0.0, 2.917], [-1.594, 2.761, 2.917], [-3.189, -0.001, 4.875], [-0.002, -0.001, 4.875], [-1.596, 2.76, 4.875], [-0.001, 1.841, 5.505], [-1.595, -0.921, 5.505], [-3.19, 1.84, 5.505], [-3.192, 1.84, 7.465], [-1.597, -0.922, 7.465], [-4.785, -0.921, 7.465], [-0.006, 0.001, 8.086], [-3.188, 0.001, 8.086], [-1.597, 2.757, 8.086], [-4.783, 2.754, 10.026], [-3.19, -0.006, 10.026], [-1.594, 2.756, 10.026], [-0.004, 3.68, 11.087], [-3.19, -1.839, 11.092], [-1.595, 0.92, 11.191], [-3.195, 1.838, 12.417], [-4.781, -0.923, 12.418], [-1.596, 4.594, 12.419], [-4.692, 2.698, 13.639], [-3.286, -0.062, 13.641], [-1.599, 2.867, 13.647], [-3.19, 3.678, 14.973], [-0.01, 3.678, 14.973], [-3.293, 1.889, 16.279], [-4.691, -0.873, 16.28], [-1.601, 4.482, 16.341], [-1.601, 2.748, 17.544], [-4.783, 2.75, 17.545], [-3.202, -0.011, 17.546], [-1.603, 1.011, 18.752], [-4.698, 0.854, 18.82], [-3.289, 3.615, 18.821], [-3.193, 1.819, 20.123], [-0.014, 1.819, 20.123]]}, "structure_relaxed_in_r2scan": {"lattice_angstrom": [[0.0, 5.523, 0.0], [-4.783, -2.761, 0.0], [1.577, -0.934, 36.698]], "species": ["Nb", "Nb", "Nb", "C", "C", "C", "Nb", "Nb", "Nb", "N", "N", "N", "Ga", "Ga", "Ga", "N", "N", "N", "Ga", "Ga", "Ga", "N", "N", "N", "Ga", "Ga", "Ga", "N", "N", "N", "Ga", "Ga", "Ga", "N", "N", "N", "Ga", "Ga", "Ga", "N", "N", "N", "Ga", "Ga", "Ga", "N", "N", "N", "Ga", "Ga", "Ga", "N", "N", "N", "Ga", "Ga", "Ga", "N", "N", "N", "Nb", "Nb", "Nb", "C", "C", "C", "Nb", "Nb", "Nb", "C", "C", "Nb", "Nb", "Nb", "C", "C", "C", "Nb", "Nb", "Nb", "C", "C"], "cartesian_positions_angstrom": [[-3.18, 3.577, -15.267], [-0.082, 3.735, -15.25], [-1.5, 0.969, -15.253], [-3.182, 1.838, -13.985], [0.005, 1.834, -13.973], [-1.583, 4.596, -13.982], [-3.179, -0.01, -12.879], [-1.596, 2.762, -12.775], [-4.771, 2.759, -12.774], [-3.185, -0.002, -10.693], [-4.779, 2.761, -10.671], [-1.591, 2.76, -10.672], [-3.184, 1.824, -10.053], [-4.765, -0.914, -10.052], [-1.603, -0.915, -10.053], [-4.781, -0.921, -8.094], [-3.187, 1.84, -8.094], [-1.593, -0.921, -8.094], [-1.593, 2.761, -7.459], [-4.781, 2.76, -7.46], [-3.187, -0.001, -7.455], [-3.188, -0.0, -5.505], [0.001, -0.0, -5.506], [-1.594, 2.761, -5.506], [0.0, 1.84, -4.868], [-1.593, -0.921, -4.868], [-3.188, 1.841, -4.867], [0.0, 1.841, -2.917], [-1.594, -0.92, -2.917], [-3.188, 1.841, -2.917], [-3.188, 0.0, -2.277], [0.0, 0.0, -2.277], [-1.594, 2.761, -2.277], [-3.188, 0.0, -0.32], [0.0, 0.0, -0.32], [-1.594, 2.761, -0.32], [0.0, 1.841, 0.32], [-1.594, -0.92, 0.32], [-3.188, 1.841, 0.32], [0.0, 1.841, 2.277], [-1.594, -0.92, 2.277], [-3.188, 1.841, 2.277], [-3.188, 0.0, 2.917], [0.0, 0.0, 2.917], [-1.594, 2.761, 2.917], [-3.19, -0.001, 4.866], [-0.002, -0.001, 4.866], [-1.596, 2.76, 4.866], [-0.002, 1.84, 5.511], [-1.596, -0.922, 5.51], [-3.191, 1.84, 5.511], [-3.194, 1.839, 7.458], [-1.598, -0.924, 7.458], [-4.786, -0.922, 7.458], [-0.007, -0.001, 8.098], [-3.19, -0.001, 8.097], [-1.598, 2.757, 8.098], [-4.782, 2.756, 10.025], [-3.197, -0.007, 10.023], [-1.599, 2.762, 10.026], [0.002, 3.679, 11.108], [-3.19, -1.85, 11.101], [-1.603, 0.917, 11.215], [-3.192, 1.835, 12.409], [-4.788, -0.926, 12.409], [-1.598, 4.603, 12.411], [-4.678, 2.691, 13.63], [-3.297, -0.071, 13.629], [-1.6, 2.878, 13.635], [-3.187, 3.68, 14.987], [-0.01, 3.684, 14.986], [-3.312, 1.898, 16.28], [-4.677, -0.864, 16.279], [-1.603, 4.473, 16.361], [-1.599, 2.75, 17.55], [-4.794, 2.757, 17.546], [-3.189, -0.009, 17.553], [-1.598, 1.029, 18.745], [-4.679, 0.85, 18.817], [-3.301, 3.615, 18.822], [-3.19, 1.82, 20.12], [-0.015, 1.82, 20.119]]}}, {"contact_face": "(13-1)", "contact_strains_percent": [1.0, 0.6], "area_angstrom2": 52.8, "formula": "C25Ga48N54Nb36", "electron_barrier_eV": 1.01, "hole_barrier_eV": 2.15, "interface_energy_J_per_m2": 0.21, "rough_electron_barrier_at_the_opposite_face_eV": 0.82, "k_mesh": [4, 4, 1], "largest_force_eV_per_angstrom": 0.103, "relaxation_settled": true, "thickest_mixed_layer_angstrom": 0.0, "contact_atoms": 61, "contact_atoms_over_3.6_angstrom_from_the_semiconductors": 41, "structure_from_the_learned_potential": {"lattice_angstrom": [[-6.377, 0.0, 0.0], [1.594, -8.284, 0.0], [-0.034, 1.828, 36.671]], "species": ["Nb", "Nb", "Nb", "Nb", "Nb", "Nb", "C", "C", "C", "C", "C", "Nb", "Nb", "Nb", "Nb", "Nb", "Nb", "N", "N", "N", "N", "N", "N", "Ga", "Ga", "Ga", "Ga", "Ga", "Ga", "N", "N", "N", "N", "N", "N", "Ga", "Ga", "Ga", "Ga", "Ga", "Ga", "N", "N", "N", "N", "N", "N", "Ga", "Ga", "Ga", "Ga", "Ga", "Ga", "N", "N", "N", "N", "N", "N", "Ga", "Ga", "Ga", "Ga", "Ga", "Ga", "N", "N", "N", "N", "N", "N", "Ga", "Ga", "Ga", "Ga", "Ga", "Ga", "N", "N", "N", "N", "N", "N", "Ga", "Ga", "Ga", "Ga", "Ga", "Ga", "N", "N", "N", "N", "N", "N", "Ga", "Ga", "Ga", "Ga", "Ga", "Ga", "N", "N", "N", "N", "N", "N", "Ga", "Ga", "Ga", "Ga", "Ga", "Ga", "N", "N", "N", "N", "N", "N", "Nb", "Nb", "Nb", "Nb", "Nb", "Nb", "C", "C", "C", "C", "C", "Nb", "Nb", "Nb", "Nb", "Nb", "Nb", "C", "C", "C", "C", "C", "Nb", "Nb", "Nb", "Nb", "Nb", "Nb", "C", "C", "C", "C", "C", "Nb", "Nb", "Nb", "Nb", "Nb", "Nb", "C", "C", "C", "C", "C"], "cartesian_positions_angstrom": [[-3.128, -1.87, -15.365], [-3.181, -7.272, -15.336], [-0.038, -1.918, -15.32], [-1.625, -4.581, -15.222], [-4.731, -4.54, -15.211], [0.013, -7.464, -15.18], [-3.189, -3.694, -13.929], [0.02, -3.68, -13.903], [-1.58, -0.904, -13.895], [-1.574, -6.474, -13.894], [-4.784, -6.465, -13.884], [0.006, -5.509, -12.815], [-1.602, -2.742, -12.799], [-3.174, -5.55, -12.786], [-6.243, -0.081, -12.759], [-3.291, -0.079, -12.754], [-4.759, -2.662, -12.748], [0.004, -5.521, -10.703], [1.58, -8.268, -10.691], [-3.182, -5.526, -10.685], [-1.568, -8.269, -10.687], [-1.588, -2.762, -10.687], [-4.778, -2.786, -10.679], [-4.778, -0.92, -10.071], [-3.175, -3.688, -10.034], [-1.583, -6.433, -10.034], [-4.783, -6.432, -10.034], [-0.003, -3.69, -10.035], [-1.587, -0.927, -10.034], [-4.78, -0.918, -8.132], [-1.59, -6.44, -8.103], [-1.591, -0.92, -8.105], [-4.78, -6.44, -8.104], [0.002, -3.682, -8.104], [-3.184, -3.681, -8.103], [-4.78, -2.756, -7.458], [-3.188, 0.0, -7.457], [-4.777, -8.283, -7.456], [-3.186, -5.521, -7.449], [-1.591, -2.76, -7.448], [0.004, -5.521, -7.445], [-3.187, -5.522, -5.511], [-4.781, -2.759, -5.517], [0.002, -5.522, -5.509], [-1.593, -2.761, -5.511], [-3.188, 0.0, -5.516], [0.003, -0.0, -5.516], [-4.78, -6.443, -4.861], [0.002, -3.68, -4.861], [-1.593, -6.443, -4.861], [-3.188, -3.68, -4.862], [-4.781, -0.92, -4.862], [-1.593, -0.919, -4.863], [-4.783, -6.443, -2.917], [0.0, -3.682, -2.917], [-1.594, -6.443, -2.917], [-3.188, -3.682, -2.917], [-4.783, -0.92, -2.917], [-1.594, -0.92, -2.917], [-3.188, -5.522, -2.277], [-4.783, -2.761, -2.277], [0.0, -5.522, -2.277], [-1.594, -2.761, -2.277], [-3.188, 0.0, -2.277], [0.0, 0.0, -2.277], [-3.188, -5.522, -0.32], [-4.783, -2.761, -0.32], [0.0, -5.522, -0.32], [-1.594, -2.761, -0.32], [-3.188, 0.0, -0.32], [0.0, 0.0, -0.32], [-4.783, -6.443, 0.32], [0.0, -3.682, 0.32], [-1.594, -6.443, 0.32], [-3.188, -3.682, 0.32], [-4.783, -0.92, 0.32], [-1.594, -0.92, 0.32], [-4.783, -6.443, 2.277], [0.0, -3.682, 2.277], [-1.594, -6.443, 2.277], [-3.188, -3.682, 2.277], [-4.783, -0.92, 2.277], [-1.594, -0.92, 2.277], [-3.188, -5.522, 2.917], [-4.783, -2.761, 2.917], [0.0, -5.522, 2.917], [-1.594, -2.761, 2.917], [-3.188, 0.0, 2.917], [0.0, 0.0, 2.917], [-3.189, -5.525, 4.877], [-4.783, -2.759, 4.882], [-0.002, -5.526, 4.879], [-1.596, -2.759, 4.875], [-3.19, -0.002, 4.876], [-0.002, -0.002, 4.876], [-4.782, -6.446, 5.506], [-0.005, -3.682, 5.496], [-1.597, -6.447, 5.507], [-3.186, -3.684, 5.502], [-4.783, -0.915, 5.508], [-1.596, -0.919, 5.508], [-0.01, -3.678, 7.46], [-1.597, -0.921, 7.466], [-4.784, -6.448, 7.467], [-1.598, -6.449, 7.467], [-3.184, -3.686, 7.464], [-4.785, -0.916, 7.475], [-4.784, -2.767, 8.041], [-0.003, -5.52, 8.06], [-1.599, -2.755, 8.098], [-3.192, -5.526, 8.096], [-0.008, -0.003, 8.102], [-1.592, -8.286, 8.103], [-4.784, -2.759, 10.004], [-0.001, -5.529, 10.005], [-3.183, -5.539, 10.023], [-1.598, -2.705, 10.045], [-0.049, -0.031, 10.051], [-3.144, -0.031, 10.052], [-0.002, -7.246, 11.01], [0.076, -1.898, 11.052], [-3.268, -1.894, 11.055], [-3.189, -7.364, 11.139], [-1.625, -4.566, 11.141], [-4.763, -4.627, 11.194], [-4.798, -6.467, 12.391], [-0.007, -3.679, 12.394], [-4.789, -0.938, 12.391], [-3.19, -3.669, 12.408], [-1.585, -6.453, 12.4], [-3.144, -5.557, 13.603], [-4.794, -2.685, 13.611], [-0.052, -5.586, 13.608], [-4.732, -8.222, 13.724], [-1.656, -8.272, 13.768], [-1.594, -2.872, 13.746], [-3.196, -1.854, 14.962], [-3.196, -7.382, 14.961], [-1.602, -4.611, 14.966], [-0.009, -1.848, 14.971], [-0.01, -7.371, 14.966], [-1.552, -0.96, 16.16], [-1.605, -6.345, 16.183], [-4.845, -1.013, 16.202], [-3.15, -3.61, 16.309], [-4.797, -6.565, 16.325], [-0.064, -3.665, 16.351], [-0.013, -5.541, 17.539], [-1.609, -2.78, 17.537], [-0.017, -0.012, 17.543], [-3.203, -5.531, 17.55], [-4.799, -2.773, 17.549], [-4.747, -4.641, 18.742], [-0.02, -1.749, 18.766], [-1.659, -4.697, 18.787], [0.032, -7.297, 18.894], [-3.211, -1.958, 18.899], [-3.257, -7.35, 18.922], [-4.802, -0.942, 20.122], [-4.802, -6.463, 20.125], [-3.214, -3.69, 20.12], [-1.616, -0.94, 20.114], [-1.614, -6.456, 20.135]]}, "structure_relaxed_in_r2scan": {"lattice_angstrom": [[-6.377, 0.0, 0.0], [1.594, -8.284, 0.0], [-0.031, 1.827, 36.67]], "species": ["Nb", "Nb", "Nb", "Nb", "Nb", "Nb", "C", "C", "C", "C", "C", "Nb", "Nb", "Nb", "Nb", "Nb", "Nb", "N", "N", "N", "N", "N", "N", "Ga", "Ga", "Ga", "Ga", "Ga", "Ga", "N", "N", "N", "N", "N", "N", "Ga", "Ga", "Ga", "Ga", "Ga", "Ga", "N", "N", "N", "N", "N", "N", "Ga", "Ga", "Ga", "Ga", "Ga", "Ga", "N", "N", "N", "N", "N", "N", "Ga", "Ga", "Ga", "Ga", "Ga", "Ga", "N", "N", "N", "N", "N", "N", "Ga", "Ga", "Ga", "Ga", "Ga", "Ga", "N", "N", "N", "N", "N", "N", "Ga", "Ga", "Ga", "Ga", "Ga", "Ga", "N", "N", "N", "N", "N", "N", "Ga", "Ga", "Ga", "Ga", "Ga", "Ga", "N", "N", "N", "N", "N", "N", "Ga", "Ga", "Ga", "Ga", "Ga", "Ga", "N", "N", "N", "N", "N", "N", "Nb", "Nb", "Nb", "Nb", "Nb", "Nb", "C", "C", "C", "C", "C", "Nb", "Nb", "Nb", "Nb", "Nb", "Nb", "C", "C", "C", "C", "C", "Nb", "Nb", "Nb", "Nb", "Nb", "Nb", "C", "C", "C", "C", "C", "Nb", "Nb", "Nb", "Nb", "Nb", "Nb", "C", "C", "C", "C", "C"], "cartesian_positions_angstrom": [[-3.127, -1.869, -15.384], [-3.176, -7.251, -15.348], [-0.039, -1.938, -15.341], [-1.62, -4.582, -15.228], [-4.737, -4.536, -15.219], [0.025, -7.467, -15.183], [-3.175, -3.7, -13.954], [0.011, -3.684, -13.941], [-1.584, -0.928, -13.955], [-1.582, -6.471, -13.934], [-4.77, -6.463, -13.927], [0.01, -5.505, -12.853], [-1.595, -2.734, -12.846], [-3.187, -5.547, -12.794], [-6.292, -0.08, -12.747], [-3.262, -0.06, -12.75], [-4.772, -2.703, -12.766], [-0.0, -5.522, -10.687], [1.581, -8.271, -10.679], [-3.185, -5.53, -10.672], [-1.571, -8.27, -10.685], [-1.594, -2.768, -10.671], [-4.779, -2.781, -10.674], [-4.778, -0.927, -10.084], [-3.174, -3.688, -10.052], [-1.582, -6.427, -10.045], [-4.789, -6.425, -10.046], [-0.008, -3.69, -10.056], [-1.588, -0.944, -10.05], [-4.78, -0.918, -8.114], [-1.593, -6.442, -8.089], [-1.594, -0.919, -8.094], [-4.784, -6.442, -8.091], [0.0, -3.683, -8.091], [-3.189, -3.684, -8.089], [-4.783, -2.76, -7.467], [-3.189, -0.001, -7.464], [-4.779, -8.285, -7.465], [-3.189, -5.522, -7.457], [-1.594, -2.763, -7.46], [0.001, -5.521, -7.454], [-3.189, -5.521, -5.504], [-4.783, -2.758, -5.509], [0.0, -5.521, -5.502], [-1.594, -2.759, -5.505], [-3.189, 0.001, -5.508], [0.001, 0.001, -5.509], [-4.782, -6.443, -4.87], [0.001, -3.679, -4.87], [-1.595, -6.442, -4.87], [-3.189, -3.679, -4.871], [-4.782, -0.919, -4.87], [-1.594, -0.919, -4.871], [-4.783, -6.443, -2.917], [0.0, -3.682, -2.917], [-1.594, -6.443, -2.917], [-3.188, -3.682, -2.917], [-4.783, -0.92, -2.917], [-1.594, -0.92, -2.917], [-3.188, -5.522, -2.277], [-4.783, -2.761, -2.277], [0.0, -5.522, -2.277], [-1.594, -2.761, -2.277], [-3.188, 0.0, -2.277], [0.0, 0.0, -2.277], [-3.188, -5.522, -0.32], [-4.783, -2.761, -0.32], [0.0, -5.522, -0.32], [-1.594, -2.761, -0.32], [-3.188, 0.0, -0.32], [0.0, 0.0, -0.32], [-4.783, -6.443, 0.32], [0.0, -3.682, 0.32], [-1.594, -6.443, 0.32], [-3.188, -3.682, 0.32], [-4.783, -0.92, 0.32], [-1.594, -0.92, 0.32], [-4.783, -6.443, 2.277], [0.0, -3.682, 2.277], [-1.594, -6.443, 2.277], [-3.188, -3.682, 2.277], [-4.783, -0.92, 2.277], [-1.594, -0.92, 2.277], [-3.188, -5.522, 2.917], [-4.783, -2.761, 2.917], [0.0, -5.522, 2.917], [-1.594, -2.761, 2.917], [-3.188, 0.0, 2.917], [0.0, 0.0, 2.917], [-3.189, -5.521, 4.868], [-4.783, -2.76, 4.871], [-0.001, -5.522, 4.87], [-1.596, -2.761, 4.865], [-3.192, 0.002, 4.864], [-0.0, 0.002, 4.864], [-4.782, -6.443, 5.514], [-0.004, -3.68, 5.507], [-1.597, -6.443, 5.514], [-3.187, -3.683, 5.512], [-4.785, -0.915, 5.511], [-1.596, -0.918, 5.502], [-0.007, -3.68, 7.464], [-1.597, -0.92, 7.439], [-4.782, -6.446, 7.463], [-1.597, -6.447, 7.462], [-3.186, -3.683, 7.466], [-4.787, -0.918, 7.463], [-4.783, -2.763, 8.063], [-0.001, -5.525, 8.084], [-1.598, -2.744, 8.105], [-3.188, -5.528, 8.123], [-0.014, -0.005, 8.11], [-1.588, -8.29, 8.104], [-4.784, -2.766, 10.022], [-0.001, -5.5, 10.019], [-3.188, -5.525, 10.037], [-1.601, -2.673, 10.039], [-0.061, -0.034, 10.041], [-3.146, -0.046, 10.034], [-0.009, -7.232, 11.034], [0.076, -1.896, 11.06], [-3.265, -1.885, 11.047], [-3.19, -7.375, 11.172], [-1.612, -4.554, 11.179], [-4.75, -4.647, 11.21], [-4.8, -6.467, 12.392], [-0.004, -3.674, 12.404], [-4.784, -0.916, 12.389], [-3.191, -3.656, 12.413], [-1.585, -6.465, 12.381], [-3.136, -5.578, 13.58], [-4.8, -2.673, 13.578], [-0.057, -5.591, 13.579], [-4.736, -8.216, 13.693], [-1.66, -8.272, 13.741], [-1.601, -2.878, 13.749], [-3.189, -1.855, 14.964], [-3.195, -7.376, 14.955], [-1.592, -4.599, 14.981], [-0.005, -1.857, 14.97], [-0.006, -7.36, 14.984], [-1.546, -0.97, 16.124], [-1.602, -6.325, 16.165], [-4.839, -1.028, 16.171], [-3.148, -3.593, 16.315], [-4.786, -6.581, 16.332], [-0.059, -3.657, 16.366], [-0.007, -5.545, 17.512], [-1.613, -2.761, 17.541], [-0.02, -0.016, 17.542], [-3.196, -5.537, 17.537], [-4.794, -2.764, 17.551], [-4.75, -4.65, 18.723], [-0.022, -1.748, 18.746], [-1.647, -4.703, 18.77], [0.028, -7.287, 18.891], [-3.203, -1.975, 18.9], [-3.252, -7.347, 18.943], [-4.8, -0.947, 20.096], [-4.8, -6.461, 20.124], [-3.216, -3.702, 20.102], [-1.613, -0.941, 20.095], [-1.616, -6.449, 20.13]]}}], "notes_on_the_results": {"notes": ["in cells 1 and 2 the two interfaces together hold much more N than the semiconductor's formula gives, as the search could add and remove atoms; a real contact with less N to draw on could have another barrier", "the search could add or remove atoms at the chemical potentials given, as if from a reservoir, and the interface energy includes what that gained; had the two crystals been their only source, with pure elements left over, the same cells would give 1.28 J/m², or less if those elements reacted in turn"]}, "run_times": ["structure search with the learned potential PET-MAD, 2 runs (82 to 163 atoms): 496 to 813 s each on 16 vCPUs (AMD EPYC).", "r²SCAN relaxation in our DFT code, 2 runs (82 to 163 atoms): 238 to 254 s each on 16 vCPUs (AMD EPYC, Intel Xeon).", "r²SCAN single point in our DFT code (82 atoms): 312 s on 16 vCPUs (Intel Xeon).", "r²SCAN single point in our DFT code (163 atoms): 214 s on 16 vCPUs (AMD EPYC)."]}